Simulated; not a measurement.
{"formula": "Hf3Rh2Au3", "space_group": "P-62m", "property": "plasma frequency and Fermi velocity", "method": {"name": "r²SCAN", "program": "The DFT code and BoltzTraP2 26.3.1", "known_error": "In our tests on 28 metals, its plasma frequencies missed the measured ones by 13% in the median and were mostly too high, most of all in the magnets Fe and FeSn, at 1.7 and 2.6 times the measured."}, "notes": ["BoltzTraP2 interpolated the bands from 132 irreducible k-points. The sums over the Fermi surface are at 300 K, without spin–orbit coupling. The plasma frequency is Drude's, unscreened. All electrons are taken to have one mean free path λ, which isn't calculated. Correlations that make electrons heavier are left out."], "structure": {"cell": {"a": 7.194, "c": 3.222}, "sites": [["Hf", "3f", 0.4121, 0, 0], ["Rh", "2d", "1/3", "2/3", 0.5], ["Au", "3g", 0.7707, 0, 0.5]], "relaxed_in": "r²SCAN", "starting_structure": "a calculated one from the Alexandria database"}, "values": {"plasma_frequency_eV": 3.38, "rms_fermi_velocity_1e5_m_per_s": 3.8, "resistivity_times_mean_free_path_1e-16_ohm_m2": 17.6, "lowest_plasma_frequency_eV": 3.06, "highest_plasma_frequency_eV": 3.94, "resistivity_times_mean_free_path_along_best_axis_1e-16_ohm_m2": 13.9, "resistivity_times_mean_free_path_along_worst_axis_1e-16_ohm_m2": 20.2}, "ground_state": {"method": "r²SCAN", "program": "dft", "energy_above_hull_meV_per_atom": 34, "magnetic_order": "none"}, "notes_on_the_results": {"notes": ["The plasma frequency is 3.06 eV in the ab plane and 3.94 along c, with a root mean square of 3.38. On their own k-mesh, these sums have 0.55 states per eV and atom at the Fermi level.", "The resistivity times λ is 20.2 × 10⁻¹⁶ Ω m² in the ab plane and 13.9 along c, with a harmonic mean of 17.6."]}, "run_times": {"this_property": ["r²SCAN single point with band energies, 2 runs (8 atoms, 432 k-points): 24 s (bands at 64 k-points) and 33 s (bands at 132 k-points) on 4 vCPUs (AMD EPYC).", "r²SCAN single point with band energies (8 atoms, 432 k-points, bands at 320 k-points): 24 s on 16 vCPUs (AMD EPYC).", "BoltzTraP2, band interpolation and Boltzmann transport, 2 runs (8 atoms, 6 bands): 5 s (64 irreducible k-points) and 5 s (132 irreducible k-points) on 4 vCPUs (AMD EPYC).", "Together these used 11 vCPU-minutes."]}}